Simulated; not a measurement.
{"formula": "NaHg2IO6", "space_group": "R-3", "property": "electric field gradients and quadrupole couplings", "method": {"name": "r²SCAN", "program": "dft", "known_error": "These runs use's own PAW data, which differ from the ground state's."}, "notes": ["The gradients are for atoms at rest. Vzz is the tensor's principal value of largest size. A coupling is the size of eQVzz/h, for the isotope's tabulated quadrupole moment Q (Stone, IAEA, INDC(NDS)-0833, 2021).", "Spin–orbit coupling is left out, which can move the gradients at and beside Hg and I. In our tests it moved some heavy elements' by next to nothing, and Bi's in Bi₂Se₃ by over half.", "We haven't compared a gradient at Hg with measurement, so the known error doesn't cover it."], "structure": {"cell": {"a": 5.659, "c": 14.117}, "sites": [["Na", "3a", 0, 0, 0], ["Hg", "6c", 0, 0, 0.2504], ["I", "3b", 0, 0, 0.5], ["O", "18f", 0.033, 0.2871, 0.5778]], "relaxed_in": "r²SCAN", "starting_structure": "a calculated one from the Alexandria database"}, "values": {"sites": {"Na": {"Vzz_1e21_V_per_m2": 0.148, "asymmetry": 0.0, "isotope": "23Na", "quadrupole_coupling_size_MHz": 0.371, "highest_NQR_line_MHz": 0.185}, "Hg": {"Vzz_1e21_V_per_m2": 38.3, "asymmetry": 0.0, "Vzz_axis": "along c", "isotope": "201Hg", "quadrupole_coupling_size_MHz": 359, "highest_NQR_line_MHz": 179}, "I": {"Vzz_1e21_V_per_m2": 0.27, "asymmetry": 0.0, "isotope": "127I", "quadrupole_coupling_size_MHz": 4.56, "highest_NQR_line_MHz": 1.37}, "O": {"Vzz_1e21_V_per_m2": 13.5, "asymmetry": 0.52, "isotope": "17O", "quadrupole_coupling_size_MHz": 8.37, "highest_NQR_line_MHz": 2.4}}}, "ground_state": {"method": "r²SCAN", "program": "dft", "energy_above_hull_meV_per_atom": 0, "magnetic_order": "none"}, "notes_on_the_results": {"notes": ["The remaining notes are on the crystal's structure and ground state.", "At its size, the gap in r²SCAN is typically 20 to 40% too narrow, by our tests, and can be under half the real one."]}, "run_times": {"this_property": ["r²SCAN single point with electric field gradients (10 atoms, 7×7×7 k-mesh): 38 s on 4 vCPUs (Intel Xeon)."]}}